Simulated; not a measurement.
{"formula": "Ni2AgZn3", "space_group": "P4/mmm", "property": "plasma frequency and Fermi velocity", "method": {"name": "r²SCAN", "program": "The DFT code and BoltzTraP2 26.3.1", "known_error": "In our tests on 28 metals, its plasma frequencies missed the measured ones by 13% in the median and were mostly too high, most of all in the magnets Fe and FeSn, at 1.7 and 2.6 times the measured."}, "notes": ["BoltzTraP2 interpolated the bands from 255 irreducible k-points. The sums over the Fermi surface are at 300 K, without spin–orbit coupling. The plasma frequency is Drude's, unscreened. All electrons are taken to have one mean free path λ, which isn't calculated. Correlations that make electrons heavier are left out."], "structure": {"cell": {"a": 2.736, "c": 10.342}, "sites": [["Ni", "2g", 0, 0, 0.3493], ["Ag", "1a", 0, 0, 0], ["Zn", "1d", 0.5, 0.5, 0.5], ["Zn", "2h", 0.5, 0.5, 0.1988]], "relaxed_in": "r²SCAN", "starting_structure": "a calculated one from the Alexandria database"}, "values": {"plasma_frequency_eV": 6.51, "rms_fermi_velocity_1e5_m_per_s": 8.0, "resistivity_times_mean_free_path_1e-16_ohm_m2": 10.2, "lowest_plasma_frequency_eV": 6.02, "highest_plasma_frequency_eV": 7.38, "resistivity_times_mean_free_path_along_best_axis_1e-16_ohm_m2": 9.2, "resistivity_times_mean_free_path_along_worst_axis_1e-16_ohm_m2": 10.7}, "ground_state": {"method": "r²SCAN", "program": "dft", "energy_above_hull_meV_per_atom": 19, "magnetic_order": "none"}, "notes_on_the_results": {"notes": ["The plasma frequency is 6.02 eV in the ab plane and 7.38 along c, with a root mean square of 6.51. On their own k-mesh, these sums have 0.33 states per eV and atom at the Fermi level.", "The resistivity times λ is 10.7 × 10⁻¹⁶ Ω m² in the ab plane and 9.20 along c, with a harmonic mean of 10.2."]}, "run_times": {"this_property": ["r²SCAN single point with band energies, 3 runs (6 atoms, 588 k-points): from 10 s (bands at 98 k-points) to 24 s (bands at 320 k-points) on 4 vCPUs (AMD EPYC), summing to 54 s.", "BoltzTraP2, band interpolation and Boltzmann transport, 2 runs (6 atoms, 8 bands): 15 s (255 irreducible k-points) and 21 s (98 irreducible k-points) on 4 vCPUs (AMD EPYC).", "Together these used 6.0 vCPU-minutes."]}}